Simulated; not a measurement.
{"subject": "A step of wet etching: the Ge–Ge bond of GeH₂(GeH₃)–GeH₃, attacked in water by F⁻, with 3 further water molecules", "context": "The cluster is a free molecule that stands for one site of germanium, with no lattice to hold it. The etchant is met in ammonium fluoride and buffered HF. Clusters and etchants are crossed systematically, so this needn't be a workable etch, and one step's rate isn't a film's etch rate.", "cluster_smiles": "[GeH3][GeH2:1][GeH3:2]", "etchant_smiles": "[F-:3]", "numbered_atoms": "1 is the centre, 2 leaves it, and 3 or an atom like it attacks. Protons on N, O, S and halogens are free to move, so the names are of the starting forms.", "total_charge": -1, "method": {"search": "A learned potential (OrbMol-v2), with a correction for the solvent that we fitted to DFT, searched at random for the complexes, intermediates and saddles, with protons passing directly or by way of the other molecules. It kept only paths on which the named etchant breaks the named bond, though a water may bind the centre too, and which leave the cluster's other bonds whole. So an attack by another of the molecules, on another bond or on a capping group may be faster. Most of that search ran on a quicker network that we taught to copy the potential, which then refined the lowest. All structures are closed shells, so no path by way of radicals, or of the solid's own electrons and holes, was searched.", "structures_and_vibrations": "B3LYP-D4 in PySCF, in a C-PCM continuum of water with SMD's radii (but at least 2 Å for metals), then converged the lowest candidates, followed each saddle downhill to both its ends by relaxations in short steps, and gave the vibrations, by differences of its forces. Its basis is def2-SVP on H to F, and def2-TZVP on heavier atoms without the main groups' f functions, with diffuse functions on N, chalcogens and halogens. Every structure, vibration and energy here is from DFT or beyond. ", "energies": "Final energies are single points by PySCF, in the def2-TZVPD basis with density fitting, in SMD's continuum of water at 25 °C, with SMD18's radii for Br and I and at least 2 Å for each metal. Elements past Kr have def2's scalar-relativistic core potentials, and there is no other relativity, no spin–orbit coupling and no counterpoise correction. The second continuum is C-PCM, with 1.2 times the van der Waals radii (1.32 Å for H, and at least 2.4 Å for metals) and no surface tensions. The values in a vacuum are on the same structures. There most ions with two or more negative charges don't bind their last electrons, which only the basis holds in. CCSD(T) is a composite estimate of its basis limit in a vacuum, with ωB97M-V's solvation energy added: Hartree–Fock in quadruple zeta, MP2's correlation extrapolated from triple and quadruple zeta (both by PySCF), and Psi4's DLPNO-CCSD(T) less its local MP2 in triple zeta, with its normal cut-offs, but for a tight one on pairs and looser ones on triples. The bases are jun-cc-pV(n+d)Z for H, B to F and Al to Cl, cc-pwCVnZ for the d block, and aug-cc-pwCVnZ less its highest diffuse shell for the heavier p block, with core potentials from Cu on. The d block's outer cores and the heavier p block's d shells are correlated, and other cores are frozen. On 14 small reactions of ours, the local approximation was 0.014 eV (0.6% of their mean size) from canonical CCSD(T) on average, and at most 0.04 eV (3%), and bound every complex a little too weakly.", "charges_and_bond_orders": "Charges, Wiberg's bond orders (both in intrinsic atomic orbitals) and frontier levels are ωB97M-V's in SMD. Atoms are numbered by their lines in that point's own structure, and angles are in degrees.", "free_energies": "A free energy adds to each method's energy the zero-point and thermal terms of a rigid rotor and harmonic oscillator, with Grimme's free-rotor entropy for soft modes, at 1 mol/L. Each state is the lowest arrangement that was found for it, with no symmetry number or entropy of conformers, so values are for one bond. Changes of conformer and of hydrogen bonds, the moves of protons away from an intermediate's centre or within the reactants' and products' complexes, and a metal's uptake of water are all taken to be fast.", "barriers_and_rates": "The barrier is the largest rise in free energy along the path, from the separate reactants, their complex, or any intermediate that is reached before that rise's top. B3LYP-D4, with estimated thermal terms, judges which minima off the path are so reached. But where such a minimum seemed deep enough to raise the barrier, and its way in lay within about 30 kJ/mol of that top, ωB97M-V at 25 °C settles it for all methods. Every method's barrier is along the path that is lowest by ωB97M-V, which needn't be its own lowest. Rates are Eyring's, with no tunnelling or recrossing. The continuum is that of pure water at 25 °C at every temperature, which is a rough stand-in for a hot or concentrated bath, and its own entropy is counted in the energy. Bringing molecules together costs a gas's entropy here, so a barrier from the separate reactants probably grows too fast with temperature, by roughly 15 kJ/mol in 100 K, and these rates give no reliable activation energy."}, "known_errors": "These calculations missed their check against measurements, in every method. On 31 measured rates of molecules in water, ωB97M-V's barriers are 13 kJ/mol (17%) off on average, which is over a hundredfold in rate. It orders 49 of 53 clearly different pairs of molecules' rates rightly, but its differences are about as far off as the measured ones are large. Against 19 etch rates of Si, Ge and their compounds, each taken as one site's barrier, it's 27 kJ/mol (30%) off, and orders only 16 of 21 clear pairs rightly, so it doesn't predict selectivities. Its 22 activation energies are 30 kJ/mol (51%) too low on average. No molecule tested an oxidation, fluoride's attack on Si, or any bond of Si or Ge but Si–O, and nothing tested HfO₂, ZrO₂, a low-k film or any III–V compound but AlN. For bonds of Ge, ωB97M-V rightly makes SiGe slower than Si in TMAH, but with a barrier 40 kJ/mol (46%) too high. That of Ge in H₂O₂ is 57 (83%) too high, which wrongly makes it slower than Si there, though it really etches far faster. In our own tests, three new searches in place of the one, with an earlier and less thorough way of following them up, moved 102 barriers by 4 kJ/mol (6%) on average, 13 of them by over 10, and by at most 26. Converging and vibrating the structures again in a triple-zeta basis on every atom moved 21 smaller cases' barriers by 1.2 kJ/mol (1.4%) on average, and by at most 4. The forces leave out the grid's response. Adding it, on a finer grid, moved 34 structures' free energies by 0.3 kJ/mol on average (0.4% of a typical barrier), and by at most 3.", "separate_reactants": {"about": "The zero of every level is the cluster alone at 1 mol/L, and the etchant together with its waters at 1 mol/L, each in the continuum.", "cluster": {"centre": "Ge2", "centre's_charge": 0.15, "centre's_neighbours": [{"atoms": "Ge2–Ge3", "group": "GeH₃, which leaves", "length_ang": 2.437, "bond_order": 0.99, "charge": 0.28}, {"atoms": "Ge2–Ge1", "group": "GeH₃", "length_ang": 2.437, "bond_order": 0.99, "charge": 0.28, "angle_from_the_leaving_atom": 111}, {"atoms": "Ge2–H7", "group": "H", "length_ang": 1.546, "bond_order": 0.97, "charge": -0.08, "angle_from_the_leaving_atom": 110}, {"atoms": "Ge2–H8", "group": "H", "length_ang": 1.546, "bond_order": 0.97, "charge": -0.08, "angle_from_the_leaving_atom": 110}], "highest_filled_eV": -9.348, "lowest_empty_eV": 1.337}, "etchant_with_its_waters": {"molecules": "F⁻ + 3 H₂O", "highest_filled_eV": -11.043, "imaginary_modes_counted_as_real_per_cm": ["44i"]}}, "mechanism": "direct: no adduct of the new group was found to lie on the path", "lowest_path_found": [{"point": "the reactants' complex", "molecules": "Ge₃H₈ + F⁻ + 3 H₂O", "free_energy_at_25_C_kJ_per_mol": {"ωB97M-V": 35.4, "PBE0-D3(BJ)": 34.4, "r²SCAN-D4": 34.8, "LC-ωPBE-D3(BJ)": 35.5, "CCSD(T)": 37.6, "ωB97M-V in C-PCM": 48.2}, "energy_without_thermal_terms_by_ωB97M-V_kJ_per_mol": -24.5, "centre": "Ge2", "centre's_charge": 0.14, "centre's_neighbours": [{"atoms": "Ge2–Ge3", "group": "GeH₃, which leaves", "length_ang": 2.435, "bond_order": 1.0, "charge": 0.27}, {"atoms": "Ge2–Ge1", "group": "GeH₃", "length_ang": 2.435, "bond_order": 1.0, "charge": 0.28, "angle_from_the_leaving_atom": 112}, {"atoms": "Ge2–H11", "group": "H", "length_ang": 1.547, "bond_order": 0.97, "charge": -0.08, "angle_from_the_leaving_atom": 109}, {"atoms": "Ge2–H12", "group": "H", "length_ang": 1.545, "bond_order": 0.96, "charge": -0.08, "angle_from_the_leaving_atom": 110}]}, {"point": "held point 1", "what": "No lower saddle was found for this part, in which Ge2–F4 forms and Ge2–Ge3 breaks. In its place this is the structure relaxed with Ge2–Ge3 held apart, from which DFT falls to the bonded side when it's let go.", "force_left_on_that_bond_eV_per_ang": 0.09, "free_energy_at_25_C_kJ_per_mol": {"ωB97M-V": 140.3, "PBE0-D3(BJ)": 148.4, "r²SCAN-D4": 145.5, "LC-ωPBE-D3(BJ)": 163.0, "CCSD(T)": 151.1, "ωB97M-V in C-PCM": 145.0}, "energy_without_thermal_terms_by_ωB97M-V_kJ_per_mol": 83.4, "centre": "Ge2", "centre's_charge": 0.73, "centre's_neighbours": [{"atoms": "Ge2–Ge3", "group": "GeH₃, which leaves", "length_ang": 3.997, "bond_order": 0.05, "charge": -0.4}, {"atoms": "Ge2–Ge1", "group": "GeH₃", "length_ang": 2.437, "bond_order": 0.97, "charge": 0.26, "angle_from_the_leaving_atom": 78}, {"atoms": "Ge2–F4", "group": "F", "length_ang": 1.829, "bond_order": 0.57, "charge": -0.62, "hydrogen_bonds_accepted": 0, "angle_from_the_leaving_atom": 174}, {"atoms": "Ge2–H11", "group": "H", "length_ang": 1.535, "bond_order": 0.94, "charge": -0.09, "angle_from_the_leaving_atom": 83}, {"atoms": "Ge2–H12", "group": "H", "length_ang": 1.539, "bond_order": 0.94, "charge": -0.09, "angle_from_the_leaving_atom": 72}]}, {"point": "intermediate 1", "what": "an intermediate with the bond broken and a new group on the centre", "molecules": "Ge₂H₅F + GeH₃⁻ + 3 H₂O", "free_energy_at_25_C_kJ_per_mol": {"ωB97M-V": 134.2, "PBE0-D3(BJ)": 140.6, "r²SCAN-D4": 136.4, "LC-ωPBE-D3(BJ)": 158.0, "CCSD(T)": 145.2, "ωB97M-V in C-PCM": 131.5}, "energy_without_thermal_terms_by_ωB97M-V_kJ_per_mol": 76.8, "centre": "Ge2", "centre's_charge": 0.67, "centre's_neighbours": [{"atoms": "Ge2–Ge3", "group": "GeH₃, which leaves", "length_ang": 3.653, "bond_order": 0.07, "charge": -0.33}, {"atoms": "Ge2–Ge1", "group": "GeH₃", "length_ang": 2.432, "bond_order": 0.97, "charge": 0.27, "angle_from_the_leaving_atom": 80}, {"atoms": "Ge2–F4", "group": "F", "length_ang": 1.881, "bond_order": 0.49, "charge": -0.62, "hydrogen_bonds_accepted": 1, "angle_from_the_leaving_atom": 165}, {"atoms": "Ge2–H11", "group": "H", "length_ang": 1.533, "bond_order": 0.94, "charge": -0.09, "angle_from_the_leaving_atom": 69}, {"atoms": "Ge2–H12", "group": "H", "length_ang": 1.536, "bond_order": 0.94, "charge": -0.08, "angle_from_the_leaving_atom": 95}], "imaginary_modes_counted_as_real_per_cm": ["19i"]}, {"point": "saddle 1", "what": "Between the two ends of its descents, Ge2–O7 forms and H20 moves from O7 to Ge3.", "unstable_mode_per_cm": "1413i", "that_mode_mostly_changes": ["O7–H20", "Ge3–H20"], "free_energy_at_25_C_kJ_per_mol": {"ωB97M-V": 159.2, "PBE0-D3(BJ)": 162.3, "r²SCAN-D4": 148.2, "LC-ωPBE-D3(BJ)": 171.6, "CCSD(T)": 178.8, "ωB97M-V in C-PCM": 148.0}, "energy_without_thermal_terms_by_ωB97M-V_kJ_per_mol": 114.8, "centre": "Ge2", "centre's_charge": 0.71, "centre's_neighbours": [{"atoms": "Ge2–Ge3", "group": "GeH₄, which leaves", "length_ang": 4.363, "bond_order": 0, "charge": -0.09}, {"atoms": "Ge2–Ge1", "group": "GeH₃", "length_ang": 2.431, "bond_order": 0.97, "charge": 0.24, "angle_from_the_leaving_atom": 67}, {"atoms": "Ge2–F4", "group": "F", "length_ang": 1.945, "bond_order": 0.41, "charge": -0.71, "hydrogen_bonds_accepted": 0, "angle_from_the_leaving_atom": 139}, {"atoms": "Ge2–O7", "group": "OH", "length_ang": 2.192, "bond_order": 0.33, "charge": -0.78, "hydrogen_bonds_accepted": 2, "angle_from_the_leaving_atom": 42}, {"atoms": "Ge2–H11", "group": "H", "length_ang": 1.537, "bond_order": 0.93, "charge": -0.11, "angle_from_the_leaving_atom": 72}, {"atoms": "Ge2–H12", "group": "H", "length_ang": 1.537, "bond_order": 0.93, "charge": -0.11, "angle_from_the_leaving_atom": 128}], "other_changing_bonds": [{"atoms": "Ge3–H20", "length_ang": 1.817, "bond_order": 0.59}, {"atoms": "O7–H20", "length_ang": 1.287, "bond_order": 0.35}]}, {"point": "the products' complex", "molecules": "Ge₂H₆OF⁻ + GeH₄ + 2 H₂O", "free_energy_at_25_C_kJ_per_mol": {"ωB97M-V": 67.2, "PBE0-D3(BJ)": 84.5, "r²SCAN-D4": 72.4, "LC-ωPBE-D3(BJ)": 74.0, "CCSD(T)": 85.5, "ωB97M-V in C-PCM": 71.1}, "energy_without_thermal_terms_by_ωB97M-V_kJ_per_mol": 15.2, "centre": "Ge2", "centre's_charge": 0.71, "centre's_neighbours": [{"atoms": "Ge2–Ge3", "group": "GeH₄, which leaves", "length_ang": 4.294, "bond_order": 0, "charge": 0.39}, {"atoms": "Ge2–Ge1", "group": "GeH₃", "length_ang": 2.43, "bond_order": 0.96, "charge": 0.23}, {"atoms": "Ge2–F4", "group": "F", "length_ang": 2.189, "bond_order": 0.24, "charge": -0.72, "hydrogen_bonds_accepted": 1}, {"atoms": "Ge2–O7", "group": "OH", "length_ang": 1.947, "bond_order": 0.54, "charge": -0.9, "hydrogen_bonds_accepted": 1}, {"atoms": "Ge2–H11", "group": "H", "length_ang": 1.538, "bond_order": 0.93, "charge": -0.12}, {"atoms": "Ge2–H12", "group": "H", "length_ang": 1.537, "bond_order": 0.94, "charge": -0.11}]}], "barrier": {"at_25_C_kJ_per_mol": {"ωB97M-V": 159.2, "PBE0-D3(BJ)": 162.3, "r²SCAN-D4": 148.2, "LC-ωPBE-D3(BJ)": 171.6, "CCSD(T)": 178.8, "ωB97M-V in C-PCM": 148.0}, "range_over_the_methods_kJ_per_mol": 30.8, "that_range_as_percent_of_ωB97M-V's_barrier": 19, "by_ωB97M-V_it_runs": "from the separate reactants to saddle 1", "its_parts_by_ωB97M-V_kJ_per_mol": {"energy_in_a_vacuum": 35.5, "the_continuum": 79.3, "zero_point_energy": -8.6, "thermal_enthalpy": 0.1, "minus_T_times_entropy": 53.0}, "the_same_rise_by_the_structures'_B3LYP-D4_kJ_per_mol": 166.3}, "rates": [{"celsius": 25, "barrier_by_ωB97M-V_kJ_per_mol": 159.2, "log10_of_the_rate_per_second_with_1_mol_per_L_of_etchant": {"ωB97M-V": -15.1, "PBE0-D3(BJ)": -15.6, "r²SCAN-D4": -13.2, "LC-ωPBE-D3(BJ)": -17.3, "CCSD(T)": -18.5, "ωB97M-V in C-PCM": -13.1}, "log10_of_the_dilute_rate_constant_from_the_separate_reactants_by_ωB97M-V_L_per_mol_s": -15.1}, {"celsius": 80, "barrier_by_ωB97M-V_kJ_per_mol": 168.9, "log10_of_the_rate_per_second_with_1_mol_per_L_of_etchant": {"ωB97M-V": -12.1, "PBE0-D3(BJ)": -12.6, "r²SCAN-D4": -10.5, "LC-ωPBE-D3(BJ)": -14.0, "CCSD(T)": -15.0, "ωB97M-V in C-PCM": -10.5}}], "net_reaction": {"about": "That bond's reaction with the neutral reagent, between separate molecules in the continuum with no explicit water, each at 1 mol/L but for water, which is pure. Against eight measured equilibria, ωB97M-V's net reactions are 28 kJ/mol (109%) too favourable for the four in which HF replaces a borate's OH, and 6 (47%) off on average for the rest. Against the NBS tables (Wagman et al., J. Phys. Chem. Ref. Data 11, Suppl. 2, 1982), ωB97M-V in SMD hydrates a lone HF 14 kJ/mol (43%) too weakly, and a water 4 kJ/mol (16%) too strongly, which by itself makes the side with HF too high.", "smiles": "F + [GeH3][GeH2][GeH3] >> [F][GeH2][GeH3] + [GeH4]", "free_energy_at_25_C_kJ_per_mol": {"ωB97M-V": -25.9, "PBE0-D3(BJ)": -11.1, "r²SCAN-D4": -23.6, "LC-ωPBE-D3(BJ)": -20.6, "CCSD(T)": -14.6, "ωB97M-V in C-PCM": -20.6}, "energy_without_thermal_terms_by_ωB97M-V_kJ_per_mol": -13.9}, "other_saddles_or_held_points": {"about": "These are the structures' own B3LYP-D4 energies, with no thermal terms, above the reactants' complex. None is on the paths above.", "list": [{"between": ["intermediate 1", "an intermediate with the bond broken and a new group on the centre"], "is_a_saddle": false, "energy_kJ_per_mol": 123.3, "changing_bonds_ang": ["Ge–O 3.46"]}, {"between": ["an intermediate with the bond broken and a new group on the centre", "a side reaction's product"], "is_a_saddle": true, "energy_kJ_per_mol": 135.6, "changing_bonds_ang": ["Ge–F 2.10", "Ge–H 1.84", "O–H 1.26"]}, {"between": ["the reactants' complex", "the products' complex"], "is_a_saddle": true, "energy_kJ_per_mol": 161.5, "changing_bonds_ang": ["Ge–F 1.83", "Ge–H 1.76", "O–H 1.36"]}]}, "starts_in_the_search": 9118, "series": ["Ge–GeH₃, with H or GeH₃ on the centre, in which what changes is the number of GeH₃ groups on the centre", "Ge(GeH₃)–GeH₃, with H or OH on the centre, in which what changes is the number of OH groups on the centre", "Ge(GeH₃)–GeH₃, with H or F on the centre, in which what changes is the number of F groups on the centre", "MH₂ with two M′H₃ groups, one of which leaves, in which what changes is the elements M and M′", "GeH₂(GeH₃)–GeH₃ with each etchant"], "structures_ang": {"the separate cluster": ["Ge 0.078 -1.775 1.013", "Ge -0.942 0.286 0.205", "Ge 0.616 1.564 -1.163", "H 1.325 -1.458 1.865", "H -0.905 -2.591 1.881", "H 0.518 -2.656 -0.175", "H -2.202 -0.053 -0.624", "H -1.400 1.145 1.406", "H -0.028 2.865 -1.689", "H 1.074 0.728 -2.376", "H 1.867 1.945 -0.344"], "the reactants' complex": ["Ge -1.820 0.386 -1.810", "Ge -1.695 -0.005 0.590", "Ge -0.791 -2.207 1.105", "F 2.520 0.917 0.148", "O 0.919 2.818 -0.602", "O 2.212 -0.887 -1.683", "O 1.834 0.158 2.527", "H -2.236 1.839 -2.124", "H -2.864 -0.560 -2.442", "H -0.466 0.121 -2.500", "H -3.120 0.104 1.181", "H -0.845 1.094 1.266", "H -0.681 -2.420 2.630", "H 0.605 -2.395 0.484", "H -1.724 -3.298 0.536", "H 0.057 2.574 -0.236", "H 1.530 2.086 -0.306", "H 2.327 -0.194 -0.972", "H 1.281 -0.813 -1.940", "H 2.090 0.448 1.606", "H 0.869 0.234 2.543"], "held point 1": ["Ge -0.744 0.025 -2.172", "Ge 1.035 1.560 -1.524", "Ge 1.809 -1.606 0.790", "F 0.849 2.956 -2.692", "O -1.697 1.383 1.415", "O -1.952 -1.349 1.134", "O 0.838 1.200 2.626", "H -0.804 0.010 -3.712", "H -0.459 -1.393 -1.658", "H -2.088 0.527 -1.617", "H 0.915 2.270 -0.169", "H 2.473 1.092 -1.809", "H 2.250 -2.246 -0.609", "H 0.481 -2.514 0.895", "H 2.686 -2.617 1.673", "H -1.540 1.739 0.527", "H -1.816 0.412 1.274", "H -2.367 -1.557 0.282", "H -1.047 -1.715 1.054", "H -0.054 1.329 2.232", "H 1.230 0.494 2.061"], "intermediate 1": ["Ge -1.690 1.142 0.554", "Ge -1.335 -1.225 0.121", "Ge 1.233 -0.649 2.654", "F -2.280 -1.438 -1.491", "O 2.761 -0.168 -0.355", "O 1.097 1.325 -1.956", "O -0.839 -0.043 -3.426", "H -2.382 1.785 -0.663", "H -0.341 1.838 0.804", "H -2.585 1.301 1.797", "H 0.033 -1.710 -0.373", "H -2.107 -2.252 0.963", "H -0.222 -1.064 2.052", "H 1.227 -1.863 3.701", "H 0.587 0.398 3.679", "H 0.680 1.980 -1.377", "H 3.621 0.267 -0.237", "H 2.412 -0.281 0.568", "H 1.677 0.795 -1.356", "H -0.166 0.412 -2.870", "H -1.382 -0.549 -2.791"], "saddle 1": ["Ge 1.587 0.112 -1.036", "Ge 1.090 0.905 1.209", "Ge -0.435 -3.108 0.431", "F 2.795 1.828 1.356", "O -0.586 3.224 -1.443", "O -2.279 1.120 -0.831", "O -0.852 -0.104 1.088", "H 0.321 -0.233 -1.840", "H 2.467 -1.155 -0.956", "H 2.382 1.190 -1.802", "H 1.390 0.035 2.440", "H 0.293 2.198 1.439", "H 0.972 -3.721 0.780", "H -1.378 -4.181 1.096", "H -0.554 -3.532 -1.081", "H -1.185 2.469 -1.227", "H 0.042 3.246 -0.707", "H -2.290 0.509 -1.582", "H -1.779 0.635 -0.117", "H -0.701 -1.357 0.835", "H -1.300 -0.081 1.949"], "the products' complex": ["Ge -0.744 0.138 -1.507", "Ge -0.955 0.979 0.764", "Ge 2.209 -1.910 0.478", "F -2.729 -0.303 0.775", "O 0.425 3.774 -1.365", "O -1.972 -2.761 1.098", "O 0.565 2.195 0.810", "H -1.995 0.508 -2.335", "H -0.616 -1.400 -1.524", "H 0.488 0.719 -2.239", "H -0.516 0.103 1.949", "H -1.955 2.109 1.055", "H 3.570 -2.259 1.109", "H 1.083 -2.342 1.432", "H 2.062 -2.650 -0.862", "H 0.496 3.188 -0.560", "H 0.331 3.151 -2.101", "H -2.261 -1.813 0.971", "H -1.004 -2.722 1.068", "H 2.128 -0.393 0.241", "H 1.389 1.689 0.742"]}, "run_times": ["search by a learned potential (OrbMol-v2) plus a model of solvation, 5 runs (10 to 21 atoms): 83 to 1,270 s each on 16 vCPUs (AMD EPYC, Intel Xeon).", "convergence of saddles, with the descents to their ends, by B3LYP-D4 in C-PCM water, in PySCF, 6 runs (21 atoms): 638 to 1,442 s each on 8 vCPUs (AMD EPYC, Intel Xeon).", "relaxation of the lowest candidates by B3LYP-D4 in C-PCM water, in PySCF, 4 runs (21 atoms): 310 to 752 s each on 8 vCPUs (AMD EPYC, Intel Xeon).", "vibrations by B3LYP-D4 in C-PCM water, in PySCF, 5 runs (21 atoms): 466 to 665 s each on 16 vCPUs (AMD EPYC).", "def2-TZVPD single points in PySCF, in four functionals in SMD water, and in ωB97M-V also in C-PCM and a vacuum, 11 runs (2 to 21 atoms): 11 to 659 s each on 4 vCPUs (AMD EPYC, Intel Xeon).", "relaxed scan of a bond by B3LYP-D4 in C-PCM water, in PySCF (21 atoms): 620 s on 8 vCPUs (AMD EPYC).", "relaxation of the lowest candidates by B3LYP-D4 in C-PCM water, in PySCF, 5 runs (2 to 11 atoms): 12 to 149 s each on 4 vCPUs (AMD EPYC, Intel Xeon).", "vibrations by B3LYP-D4 in C-PCM water, in PySCF, 5 runs (2 to 11 atoms): 7 to 227 s each on 4 vCPUs (AMD EPYC, Intel Xeon).", "search by a learned potential (OrbMol-v2) plus a model of solvation, 3 runs (2 to 8 atoms): 11 to 151 s each on 4 vCPUs (AMD EPYC)."]}